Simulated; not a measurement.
{"formula": "SrLaCuAlO5", "space_group": "Pbcm", "property": "relaxed structure and formation energy", "method": {"name": "r²SCAN", "program": "dft", "known_error": "On oxides and halides in our tests, it missed measured formation enthalpies by 0.07 eV per atom and volumes by 1% on average. Its competing phases and elements may have used any of our builds. Put on one zero, their energies agreed within 0.13 meV per atom in nine of ten, but about one magnetic run in fifty ended in another state."}, "notes": ["A learned potential took the relaxation's first steps, and DFT finished it. No distortion of lower symmetry was looked for, except any that an order of spins or orbitals brings, so the crystal may be unstable against one.", "The hull is built from a list of measured and predicted phases of these elements, in the same method. Most of those were relaxed by a learned potential and then loosely by DFT, which in a few left the potential's cell as it was.", "In our tests the cohesive energies of 22 transition metals missed by 0.4 eV per atom on average, and a compound carries its elements' errors in proportion.", "A label such as O1 counts that element's sites, in the structure's order.", "Our list of phases has no other structure of this formula, so none was compared.", "The relaxed crystal is itself among the listed phases, one from the Materials Project.", "r²SCAN can choose the wrong magnetic order, or give one to a crystal that really has none."], "caution": "Some of these results are doubtful; see the notes after them.", "structure": {"cell": {"a": 7.952, "b": 11.031, "c": 5.435}, "sites": [["Sr", "4d", 0.2591, 0.0965, 0.25], ["La", "4d", 0.1913, 0.6338, 0.25], ["Cu", "4d", 0.0225, 0.3735, 0.25], ["Al", "4d", 0.4946, 0.3415, 0.25], ["O", "4a", 0, 0, 0], ["O", "4c", 0.0308, 0.25, 0], ["O", "4c", 0.4365, 0.25, 0], ["O", "4d", 0.2851, 0.8557, 0.25], ["O", "4d", 0.3783, 0.4746, 0.25]], "relaxed_in": "r²SCAN", "before_relaxation": {"source": "a calculated one from the Materials Project", "space_group": "Pbcm", "cell": {"a": 8.072, "b": 11.07, "c": 5.479}, "sites": [["Sr", "4d", 0.2584, 0.0999, 0.25], ["La", "4d", 0.1898, 0.6318, 0.25], ["Cu", "4d", 0.0235, 0.3733, 0.25], ["Al", "4d", 0.4976, 0.3427, 0.25], ["O", "4a", 0, 0, 0], ["O", "4c", 0.032, 0.25, 0], ["O", "4c", 0.4402, 0.25, 0], ["O", "4d", 0.2835, 0.8578, 0.25], ["O", "4d", 0.3746, 0.4733, 0.25]]}}, "values": {"formation_energy_eV_per_atom": -2.838, "energy_above_hull_meV_per_atom": 34, "cohesive_energy_eV_per_atom": 5.88, "band_gap_eV": 0.61, "gap_is_direct": false, "least_direct_gap_eV": 0.66, "density_g_per_cm3": 5.53, "volume_Å3_per_atom": 13.24, "magnetic_order": "antiferromagnetic", "kind_of_order_is_decided_in_this_method": true, "net_moment_μB_per_formula_unit": 0.0, "dimensions_of_bonding": 3, "is_polar": false, "nearest_neighbours_Å": {"Al–O": 1.74, "Cu–O": 1.92, "La–O": 2.3, "Sr–O": 2.59}, "neighbours": {"Sr": "10 O at 2.59 to 3.18 Å", "La": "8 O at 2.30 to 2.82 Å [2 more O at 3.50 Å]", "Cu": "5 O (2 at 1.92, 2 at 1.96 and 1 at 2.45 Å) [CuO₅ square pyramid]", "Al": "4 O (1 at 1.74, 2 at 1.75 and 1 at 1.76 Å) [AlO₄ tetrahedron, angles 102 to 117°]", "O1 and O2": "2 Cu at 1.92 to 1.96 Å (176 to 180° apart), 2 La at 2.52 to 2.57 Å and 2 Sr at 2.69 to 2.83 Å", "O3": "2 Al at 1.75 Å (149° apart) and 2 Sr at 2.59 Å", "O4": "1 Al at 1.76 Å, 1 Cu at 2.45 Å, 3 La (1 at 2.56 and 2 at 2.82 Å) and 1 Sr at 2.66 Å", "O5": "1 Al at 1.74 Å, 1 La at 2.30 Å and 3 Sr (2 at 2.98 and 1 at 3.18 Å)"}, "shortest_distances_of_other_pairs_Å": {"La–Cu": 3.14, "Sr–Al": 3.29, "Sr–Cu": 3.32, "Al–Al": 3.38, "La–Al": 3.39, "Sr–La": 3.6, "La–La": 3.74, "Cu–Al": 3.77, "Cu–Cu": 3.85}, "lowest_mixture_of_other_formulas": [{"formula": "LaAlO3", "space_group": "R-3c", "share_of_atoms": 0.556, "formation_energy_eV_per_atom": -3.617, "structure_is_from": "the Materials Project"}, {"formula": "SrCuO2", "space_group": "Cmcm", "share_of_atoms": 0.444, "formation_energy_eV_per_atom": -1.941, "structure_is_from": "the Materials Project"}], "energy_above_that_mixture_meV_per_atom": 34}, "notes_on_the_results": {"notes": ["In a separate calculation of its elastic constants at 0 K, a strain lowered the structure's energy, so it came out mechanically unstable. These values are for it undistorted.", "Through its 10 O, Sr shares faces with 3 La and 1 Cu, edges with 4 Sr, 3 Cu and 4 Al, and corners with 4 Sr and 4 La. Through its 8 O, La shares faces with 3 Sr, 2 La and 3 Cu, an edge with 1 Cu, and corners with 4 Sr, 4 La and 4 Al. Through its 5 O, Cu shares faces with 1 Sr and 3 La, edges with 3 Sr and 1 La, and corners with 4 Cu (Cu–O–Cu 176 to 180°) and 1 Al. Through its 4 O, Al shares edges with 4 Sr, and corners with 4 La, 1 Cu and 2 Al (Al–O–Al 149°).", "The formation energy is relative to fcc Sr (ferromagnetic in r²SCAN, unlike the real metal; the moments lower that metal by about 8 meV per Sr atom), double hcp La, fcc Cu, fcc Al and O₂ molecules.", "The band gap is indirect, from Γ to the zone-boundary point k = (0, 0, 0.5). The least direct gap lies at the zone-boundary point k = (0, 0, 0.5). Here k is in the reciprocal axes of the conventional cell.", "Without a U, the gap in r²SCAN of a compound with moments on an open d shell can be several times too narrow."]}, "run_times": {"relaxation_and_ground_state": ["The learned potential PET-MAD, first guess at the structure, which DFT may not use (36 atoms): 25 s on 4 vCPUs (AMD EPYC).", "r²SCAN single point, 25 runs: from 9 s (36 atoms, 24 k-points, spin-polarised) to 60 s (72 atoms, 45 k-points, spin-polarised, light settings) on 16 vCPUs (AMD EPYC), summing to 12 min.", "r²SCAN relaxation, 6 runs (36 atoms, spin-polarised, 6 steps): from 57 s to 69 s (both of those: 90 k-points) on 16 vCPUs (AMD EPYC), summing to 6.2 min.", "r²SCAN single point (36 atoms, 60 k-points, spin-polarised, light settings): 95 s on 16 vCPUs (AMD EPYC).", "r²SCAN single point with band energies, 2 runs (36 atoms, 90 k-points, spin-polarised): 70 s (bands at 81 k-points) and 89 s (bands at 39 k-points) on 16 vCPUs (AMD EPYC).", "Together these used 6.0 vCPU-hours."]}}